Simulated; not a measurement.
{"formula": "KNaMnSe3", "space_group": "P-1", "property": "magnetic ground state among collinear orders", "method": {"name": "r²SCAN+rVV10", "program": "dft", "known_error": "On metals of V to Ni other than oxides and halides in our tests, it told rightly whether a magnet has a net moment or is an antiferromagnet in 82 of 96, made strong magnets' net moments 14% too large on average, and gave moments to 13 of 22 that have no magnetic order. Its competing phases and elements may have used any of our builds. Put on one zero, their energies agreed within 0.13 meV per atom in nine of ten, but about one magnetic run in fifty ended in another state."}, "notes": ["The moments are spins alone, and a site's is that within a sphere whose radius is about 0.4 of its atom's shortest bond.", "A label such as Se2 counts that element's sites, in the structure's order.", "The polarisation is averaged over about 0.1 eV.", "Without a U, r²SCAN+rVV10 can turn an insulating sulfide or selenide with moments into a metal, as r²SCAN did GaV₄S₈ in our tests, though most such metals had no gap in HSE06 either.", "r²SCAN+rVV10 can give a metal moments that are too large, or that the real one lacks, and can choose the wrong order."], "caution": "Some of these results are doubtful; see the notes after them.", "values": {"magnetic_order": "ferromagnetic", "kind_of_order_is_decided_in_this_method": true, "net_moment_μB_per_formula_unit": 3.0, "magnetisation_T": 0.23, "site_moments_μB": {"Mn": 3.38, "Se2": -0.16, "Se1": -0.18, "Se3": -0.11}, "spin_polarisation_at_fermi_level_percent": 100, "whole_band_gap_of_the_insulating_spin_eV": 1.73, "list_of_orders": [{"order": "parallel spins", "energy_meV_per_magnetic_atom": 0}, {"order": "spins opposed in none of the Mn–Mn pairs at 3.48 Å, none at 3.65 Å, all at 6.54 Å and all at 6.71 Å", "energy_meV_per_magnetic_atom": 15.6}, {"order": "spins opposed in all of the Mn–Mn pairs at 3.48 Å, none at 3.65 Å, all at 6.54 Å and all at 6.71 Å", "energy_meV_per_magnetic_atom": 39}, {"order": "spins opposed in none of the Mn–Mn pairs at 3.48 Å, all at 3.65 Å, none at 6.54 Å and all at 6.71 Å", "energy_meV_per_magnetic_atom": 58}]}, "structure": {"cell": {"a": 6.497, "b": 6.835, "c": 7.666, "alpha": 70.32, "beta": 80.93, "gamma": 74.46}, "sites": [["K", "2i", 0.2245, 0.1905, 0.0332], ["Na", "2i", 0.3225, 0.5243, 0.3077], ["Mn", "2i", 0.2561, 0.939, 0.5992], ["Se", "2i", 0.0113, 0.7489, 0.5477], ["Se", "2i", 0.3032, 0.7041, 0.9133], ["Se", "2i", 0.472, 0.1728, 0.6289]], "relaxed_in": "r²SCAN+rVV10", "starting_structure": "a calculated one, made by putting other elements into a structure from the Materials Project or the Crystallography Open Database and relaxing it with the learned potential PET-OMat"}, "ground_state": {"method": "r²SCAN+rVV10", "program": "dft", "energy_above_hull_meV_per_atom": 74}, "notes_on_the_results": {"notes": ["By their coarse meshes of k-points, the list's energies can be several meV off.", "The crystal's relaxation began in space group C2/c with 12 atoms in the primitive cell, and didn't keep that symmetry.", "This is the lowest state found from 28 collinear starts. The list's distances and energies, per Mn, are from rougher runs with fewer k-points, on one structure close to the final one. With the two compared states relaxed and with the full k-points, the best other state lies 15.0 meV per Mn higher. The list leaves out further states, from +60 up.", "Parallel spins gain 92 meV per Mn by a distortion that changes the crystal's symmetry, to which an opposed order led, and the comparison allows for that.", "It is a half-metal, with its gap in the minority spin."]}}